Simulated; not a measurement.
{"formula": "PbZnP2O7", "space_group": "P2_1/c", "property": "effective masses", "method": {"name": "r²SCAN without spin–orbit coupling or phonons, as the bare bands' conductivity masses, averaged over each edge's carriers at 300 K", "program": "The DFT code and BoltzTraP2 26.3.1"}, "notes": ["A carrier's mass is the harmonic mean over directions.", "The distance to the next band is the least at one k-point, among the states within 0.1 eV of the edge.", "Spin–orbit coupling on its heavy atoms can change the masses markedly.", "Coordinates of k are in the reciprocal axes of the conventional cell.", "The remaining notes are on the crystal's structure and ground state.", "The gap in r²SCAN is typically 20 to 30% too narrow, by our tests.", "With spin–orbit coupling a gap in r²SCAN is usually too narrow, so it needn't be nearer the real one than the gap without."], "caution": "Some of these results are doubtful; see the notes after them.", "structure": {"cell": {"a": 5.331, "b": 8.298, "c": 13.917, "beta": 112.42}, "sites": [["Pb", "4e", -0.014, 0.1704, 0.2792], ["Zn", "4e", 0.2762, 0.1503, 0.6061], ["P", "4e", 0.3403, 0.6988, 0.0189], ["P", "4e", 0.415, 0.5363, 0.6639], ["O", "4e", 0.1114, 0.6864, 0.912], ["O", "4e", 0.1788, 0.562, 0.6976], ["O", "4e", 0.284, 0.5977, 0.1006], ["O", "4e", 0.3263, 0.1196, 0.7629], ["O", "4e", 0.334, 0.6151, 0.551], ["O", "4e", 0.3775, 0.1665, 0.48], ["O", "4e", 0.4764, 0.1397, 0.1528]], "relaxed_in": "r²SCAN", "starting_structure": "a measured one from the Crystallography Open Database"}, "values": {"electron_mass_mₑ": 1.1, "electron_masses_by_direction_mₑ": {"at 7° from a": 0.8, "at 7° from the normal to the ab plane": 1.2, "along b": 1.7}, "electron_density_of_states_mass_mₑ": 1.1, "effective_density_of_conduction_states_at_300_K_per_cm3": 3e+19, "conduction_bottom_at": "Γ", "distance_to_the_next_conduction_band_eV": 0.3, "hole_mass_mₑ": 3.7, "hole_masses_by_direction_mₑ": {"along b": 1.5, "at 25° from a": 11, "at 25° from [101]": 16}, "hole_density_of_states_mass_mₑ": 6.1, "effective_density_of_valence_states_at_300_K_per_cm3": 3.8e+20, "valence_top_at": "near k = (0.15, 0, 0.26)", "distance_to_the_next_valence_band_eV": 0.0}, "ground_state": {"method": "r²SCAN", "program": "dft", "energy_above_hull_meV_per_atom": 0, "magnetic_order": "none"}, "notes_on_the_results": {"notes": ["The remaining notes are on the crystal's structure and ground state.", "The ground state's band edges weren't searched for again with spin–orbit coupling, so its gap with that may be too wide."], "on_the_method": {"known_error": "We have no test on bands as narrow as its holes', whose masses depend strongly on the functional, and whose real carriers often hop as small polarons."}}, "run_times": {"this_property": ["r²SCAN single point with band energies, 7 runs (44 atoms, 24 k-points): from 10 s (bands at 1 k-point) to 76 s (bands at 320 k-points) on 16 vCPUs (AMD EPYC), summing to 5.0 min.", "BoltzTraP2, band interpolation and Boltzmann transport (44 atoms, 8 bands, 551 irreducible k-points): 19 s on 4 vCPUs (AMD EPYC).", "Together these used 82 vCPU-minutes."]}}